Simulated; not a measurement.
{"formula": "TiO2", "space_group": "I4/mmm", "property": "Bader charges", "method": {"name": "r²SCAN, with Bader's analysis of the density", "program": "our DFT code", "known_error": "In our tests on over 100 crystals, our DFT code's and VASP's mean charges of an element differed by 0.01 e in the median, and by about 0.3 e at most, in perchlorates, where our DFT code's match a calculation with all the electrons."}, "notes": ["Sites are numbered by element in the order of the structure's list, and are given only where an element's atoms differ by 0.05 e or more.", "A Bader charge is not an oxidation state: in a salt it's usually smaller, and in an alloy it also counts how the atoms share the space.", "Our own script averages the atoms' charges, and gives any maximum of the density on a bond between two like atoms of a non-metal or metalloid to those atoms.", "The remaining notes are on the crystal's structure and ground state.", "The gap in r²SCAN is typically 20 to 30% too narrow, by our tests."], "values": {"mean_charges_e": {"Ti": 2.34, "O": -1.17}, "charges_of_unlike_sites_e": {"O1": -1.07, "O2": -1.26}, "mean_basin_volumes_Å3": {"Ti": 7.1, "O": 14.0}}, "structure": {"cell": {"a": 8.698, "c": 3.762}, "sites": [["Ti", "8i", 0.2911, 0, 0], ["O", "8h", 0.1601, 0.1601, 0], ["O", "8j", 0.1512, 0.5, 0]], "relaxed_in": "r²SCAN", "starting_structure": "a calculated one from the Alexandria database"}, "ground_state": {"method": "r²SCAN", "program": "our DFT code", "energy_above_hull_meV_per_atom": 44, "magnetic_order": "none"}, "notes_on_the_results": {"notes": ["The remaining notes are on the crystal's structure and ground state.", "The crystal's relaxation began in space group I4/m with 12 atoms in the primitive cell, and ended within 0.03 Å of the higher symmetry of space group I4/mmm.", "The crystal lies 44 meV per atom above another structure of this formula, a measured one (COD 7206075) in space group I4_1/amd.", "Another structure of this formula, a measured one (COD 9001681) in space group P4_2/mnm, lies 30 meV per atom below the crystal."]}, "run_times": {"this_property": ["Our DFT code, r²SCAN single point with Bader charges (12 atoms, 320 k-points): 13 s on 4 vCPUs (AMD EPYC)."]}}